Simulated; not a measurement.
{"material": "amorphous In₂O₃ on Si", "family": "amorphous insulators on silicon, germanium and other cubic channels", "design": {"channel": "Si", "host": "In", "guest": null, "share": 0.2, "nitrogen": 0}, "what": "one periodic stack of amorphous In₂O₃ and Si(001), with two interfaces", "formula": "In52O94Si88", "method": "A stack is periodic, with two abrupt interfaces on Si(001), and has no native oxide, interlayer, hydrogen or fixed charge. The insulator has just enough extra anions to take the electrons of the faces' cut bonds. The insulator was melted and quenched between the faces by the learned potential PET-MAD, with every mass set to 25 u, under restraints that keep the channel whole, its back bonds free of anions, the anions apart and the film unpolarised. Then r²SCAN relaxed it for up to about eight steps at one k-point, with the channel's inner planes held, and lined up the two sides by the potentials at their atoms. The insulator's edges are medians over 6 cells of the glass alone, which PET-MAD quenched and r²SCAN relaxed. They are from PBE0 with 1/ε∞ of exact exchange, in one snapshot of PET-MAD's zero-point and 300 K vibrations. The channel's edges are HSE06's at r²SCAN's lattice, with the valence edge raised as spin–orbit coupling raises r²SCAN's. The code is our DFT code, but for the channel's lattice and spin–orbit shift and the glass's ε∞, which are VASP's.", "check_against_measurements": {"summary": "This method failed its check, against internal photoemission from one group on 12 channels and photoemission from seven groups on silicon. Between channels, a change in the insulator's conduction edge over the channel's valence edge was 0.68 eV off (root mean square), where 0.5 was allowed and predicting no change gives 0.70. A change of insulator was 0.69 eV off for electrons, against 0.64, and 0.87 for holes, against 0.92. Without silica, both were about twice as far off as predicting no change. Against internal photoemission, the conduction edges of insulators other than silica lay 0.5 eV too low on silicon, on average, and 0.5 eV too high on germanium. Barriers for holes were 0.7 eV too high on average, and Al₂O₃'s and HfO₂'s on silicon 0.9 to 2.3 eV too high. Nine of the alloy channels weren't compared, SiGe among them. The channel's gap, which the barrier for electrons subtracts, is unchecked, as are the density, the permittivity and the bonds.", "properties": {}}, "caveats": ["The potential feels no long-range field, and it sets where the ions near the interface end up, and so the interface's dipole. Melting eight pairs again in r²SCAN moved their mean barriers by up to 0.7 eV, and the standard errors leave that out.", "A stack has a gap if r²SCAN gives it over 0.3 eV at its one k-point. The others are averaged in, and the mean is unsound if they are the majority.", "By our own rule, a cell is partly crystallised if its cations' strongest Bragg peak is over half a perfect crystal's. Glassy ones have 0.15 to 0.4 of it, and some lie between.", "The hybrid's gaps of these glasses can miss those of real films by about 2 eV either way. Silica's is 9.9 eV against a measured 8.9 (Afanas'ev and Stesmans, 2000)."], "this_stack": {"electron_barrier_ev": null, "hole_barrier_ev": null, "r2scan_gap_at_one_k_point_ev": 0.256}, "mean_of_all_stacks": {"electron_barrier_ev": null, "hole_barrier_ev": null, "percent_with_a_gap": 20.0}, "partly_crystallised": false, "strongest_bragg_peak_of_the_cations": 0.252, "mean_atom_of_the_channel_faces": {"bonds_to_insulator_anions": 2.062, "bonds_to_insulator_cations": 0.0, "bonds_along_the_face": 0.0, "share_with_under_four_bonds": 0.0}, "largest_force_left_ev_angstrom": 0.054, "quench_ps": 13.8, "structure_from_learned_potential": {"lattice_angstrom": [[10.88, 0.0, 0.0], [0.0, 10.88, 0.0], [0.0, 0.0, 33.315]], "sites_fractional": [["Si", 0.019, 0.0212, 0.4098], ["Si", 0.2148, 0.2389, 0.4064], ["Si", 0.9772, 0.4705, 0.4098], ["Si", 0.2773, 0.7598, 0.4108], ["Si", 0.4996, 0.95, 0.419], ["Si", 0.7728, 0.2653, 0.4075], ["Si", 0.5182, 0.5235, 0.4093], ["Si", 0.7359, 0.7177, 0.4146], ["Si", 0.1169, 0.3792, 0.3655], ["Si", 0.368, 0.1417, 0.3687], ["Si", 0.1288, 0.8716, 0.3722], ["Si", 0.3807, 0.6271, 0.3663], ["Si", 0.6253, 0.3766, 0.3701], ["Si", 0.8768, 0.1224, 0.3675], ["Si", 0.6333, 0.8638, 0.3718], ["Si", 0.8752, 0.6202, 0.3711], ["Si", 0.9982, 0.2481, 0.3254], ["Si", 0.2504, 0.9989, 0.3287], ["Si", 0.0006, 0.749, 0.3297], ["Si", 0.251, 0.5014, 0.3268], ["Si", 0.5013, 0.2546, 0.3274], ["Si", 0.7477, 0.997, 0.3286], ["Si", 0.504, 0.7532, 0.3266], ["Si", 0.7509, 0.4996, 0.3277], ["Si", 0.125, 0.125, 0.2857], ["Si", 0.375, 0.375, 0.2857], ["Si", 0.125, 0.625, 0.2857], ["Si", 0.375, 0.875, 0.2857], ["Si", 0.625, 0.125, 0.2857], ["Si", 0.875, 0.375, 0.2857], ["Si", 0.625, 0.625, 0.2857], ["Si", 0.875, 0.875, 0.2857], ["Si", 0.0, 0.0, 0.2449], ["Si", 0.25, 0.25, 0.2449], ["Si", 0.0, 0.5, 0.2449], ["Si", 0.25, 0.75, 0.2449], ["Si", 0.5, 0.0, 0.2449], ["Si", 0.75, 0.25, 0.2449], ["Si", 0.5, 0.5, 0.2449], ["Si", 0.75, 0.75, 0.2449], ["Si", 0.125, 0.375, 0.2041], ["Si", 0.375, 0.125, 0.2041], ["Si", 0.125, 0.875, 0.2041], ["Si", 0.375, 0.625, 0.2041], ["Si", 0.625, 0.375, 0.2041], ["Si", 0.875, 0.125, 0.2041], ["Si", 0.625, 0.875, 0.2041], ["Si", 0.875, 0.625, 0.2041], ["Si", 0.0, 0.25, 0.1633], ["Si", 0.25, 0.0, 0.1633], ["Si", 0.0, 0.75, 0.1633], ["Si", 0.25, 0.5, 0.1633], ["Si", 0.5, 0.25, 0.1633], ["Si", 0.75, 0.0, 0.1633], ["Si", 0.5, 0.75, 0.1633], ["Si", 0.75, 0.5, 0.1633], ["Si", 0.125, 0.125, 0.1225], ["Si", 0.375, 0.375, 0.1225], ["Si", 0.125, 0.625, 0.1225], ["Si", 0.375, 0.875, 0.1225], ["Si", 0.625, 0.125, 0.1225], ["Si", 0.875, 0.375, 0.1225], ["Si", 0.625, 0.625, 0.1225], ["Si", 0.875, 0.875, 0.1225], ["Si", 0.9936, 0.0062, 0.0808], ["Si", 0.2512, 0.2486, 0.0825], ["Si", 0.0009, 0.5002, 0.0794], ["Si", 0.2486, 0.7494, 0.0803], ["Si", 0.5018, 0.9973, 0.0822], ["Si", 0.7525, 0.2504, 0.0802], ["Si", 0.4959, 0.5057, 0.0824], ["Si", 0.7558, 0.7436, 0.0814], ["Si", 0.1274, 0.37, 0.0407], ["Si", 0.3806, 0.1257, 0.0425], ["Si", 0.1211, 0.8792, 0.0419], ["Si", 0.3701, 0.6221, 0.0385], ["Si", 0.6278, 0.3859, 0.0437], ["Si", 0.8734, 0.1302, 0.0353], ["Si", 0.6237, 0.866, 0.0435], ["Si", 0.8831, 0.6278, 0.0358], ["Si", 0.0335, 0.2318, 0.9943], ["Si", 0.2361, 0.0186, 0.004], ["Si", 0.9819, 0.7868, 0.9956], ["Si", 0.2691, 0.4697, 0.9981], ["Si", 0.4887, 0.2742, 0.0053], ["Si", 0.7552, 0.9748, 0.0016], ["Si", 0.5174, 0.7287, 0.9997], ["Si", 0.7322, 0.5202, 0.9986], ["O", 0.1156, 0.6921, 0.7838], ["In", 0.2175, 0.6399, 0.5518], ["In", 0.1257, 0.3495, 0.8064], ["O", 0.5802, 0.1793, 0.8849], ["In", 0.6914, 0.9455, 0.5598], ["In", 0.049, 0.2631, 0.6903], ["In", 0.4953, 0.9014, 0.7589], ["O", 0.0783, 0.767, 0.5393], ["O", 0.8251, 0.0154, 0.8951], ["O", 0.9119, 0.2939, 0.5258], ["O", 0.6294, 0.6282, 0.9873], ["O", 0.5742, 0.8011, 0.7091], ["In", 0.9997, 0.1652, 0.5861], ["O", 0.3622, 0.2654, 0.6155], ["O", 0.6094, 0.3929, 0.6744], ["O", 0.7113, 0.1094, 0.5289], ["In", 0.4088, 0.8275, 0.853], ["O", 0.309, 0.5391, 0.5958], ["In", 0.6351, 0.3297, 0.9226], ["O", 0.4422, 0.2177, 0.5184], ["O", 0.318, 0.339, 0.8858], ["In", 0.5806, 0.156, 0.4839], ["In", 0.2031, 0.8534, 0.925], ["In", 0.876, 0.13, 0.495], ["O", 0.585, 0.3553, 0.5746], ["O", 0.3493, 0.9871, 0.7302], ["In", 0.2558, 0.4994, 0.4562], ["In", 0.7781, 0.1191, 0.7577], ["In", 0.5145, 0.3737, 0.7595], ["In", 0.9226, 0.8524, 0.8983], ["O", 0.05, 0.4982, 0.452], ["O", 0.9694, 0.9912, 0.4563], ["O", 0.7707, 0.4604, 0.9552], ["O", 0.5459, 0.9745, 0.4656], ["O", 0.4987, 0.6552, 0.8557], ["O", 0.8753, 0.3658, 0.4232], ["In", 0.0908, 0.9173, 0.5022], ["O", 0.0584, 0.4958, 0.5754], ["O", 0.232, 0.6918, 0.4515], ["O", 0.0353, 0.7723, 0.949], ["O", 0.8781, 0.9491, 0.7527], ["O", 0.8586, 0.6418, 0.7364], ["In", 0.1461, 0.3742, 0.9122], ["In", 0.7397, 0.3597, 0.8229], ["O", 0.8673, 0.8815, 0.9871], ["O", 0.208, 0.4825, 0.5155], ["O", 0.3706, 0.8067, 0.7933], ["O", 0.0745, 0.8434, 0.7127], ["O", 0.0852, 0.5329, 0.6759], ["In", 0.2469, 0.8967, 0.6844], ["O", 0.5681, 0.227, 0.9682], ["O", 0.5381, 0.4842, 0.9104], ["O", 0.6649, 0.9999, 0.9654], ["In", 0.5489, 0.4856, 0.6188], ["In", 0.2438, 0.6056, 0.6525], ["In", 0.0302, 0.8609, 0.7787], ["O", 0.4555, 0.0881, 0.4067], ["In", 0.7625, 0.7036, 0.514], ["In", 0.2624, 0.1831, 0.5026], ["O", 0.9837, 0.0015, 0.6226], ["O", 0.0373, 0.5146, 0.8847], ["O", 0.7504, 0.5416, 0.843], ["O", 0.2443, 0.7432, 0.8773], ["In", 0.7525, 0.8069, 0.736], ["In", 0.8516, 0.5189, 0.8975], ["In", 0.9844, 0.6908, 0.6906], ["O", 0.2468, 0.5105, 0.8191], ["In", 0.2966, 0.6451, 0.7686], ["O", 0.3531, 0.774, 0.5524], ["O", 0.3547, 0.0147, 0.8651], ["O", 0.624, 0.6202, 0.4261], ["O", 0.8452, 0.2774, 0.6065], ["In", 0.4897, 0.6338, 0.6964], ["O", 0.0821, 0.966, 0.8924], ["O", 0.2958, 0.9477, 0.9665], ["O", 0.7355, 0.1941, 0.4504], ["O", 0.1224, 0.1273, 0.42], ["O", 0.3834, 0.8584, 0.4272], ["O", 0.4676, 0.5563, 0.7543], ["O", 0.0761, 0.2378, 0.862], ["In", 0.7209, 0.7289, 0.838], ["O", 0.7987, 0.1729, 0.8164], ["O", 0.7973, 0.329, 0.8857], ["O", 0.8266, 0.832, 0.678], ["O", 0.8914, 0.3903, 0.6857], ["O", 0.4034, 0.935, 0.6498], ["O", 0.0147, 0.2887, 0.9499], ["O", 0.3964, 0.4872, 0.6669], ["In", 0.7492, 0.7255, 0.6241], ["O", 0.9389, 0.6783, 0.6291], ["In", 0.7472, 0.2673, 0.6609], ["O", 0.2489, 0.2952, 0.4512], ["O", 0.7806, 0.7049, 0.9042], ["O", 0.308, 0.7066, 0.7059], ["In", 0.4315, 0.889, 0.5104], ["O", 0.4728, 0.765, 0.9549], ["O", 0.6026, 0.7977, 0.5285], ["O", 0.8268, 0.5287, 0.5196], ["O", 0.752, 0.5264, 0.6088], ["O", 0.7083, 0.3392, 0.7588], ["O", 0.8267, 0.8054, 0.5667], ["O", 0.1262, 0.2928, 0.746], ["In", 0.9555, 0.9845, 0.6863], ["In", 0.7668, 0.3886, 0.5598], ["In", 0.0098, 0.4574, 0.5139], ["O", 0.6249, 0.0307, 0.7325], ["O", 0.6574, 0.825, 0.7901], ["In", 0.2409, 0.1315, 0.75], ["O", 0.9384, 0.7748, 0.8392], ["O", 0.2651, 0.9917, 0.4966], ["O", 0.1205, 0.0195, 0.7912], ["O", 0.5485, 0.6725, 0.6334], ["In", 0.6351, 0.0134, 0.9063], ["O", 0.9413, 0.4109, 0.7992], ["O", 0.2086, 0.5019, 0.9558], ["O", 0.9797, 0.0332, 0.5377], ["In", 0.4149, 0.4859, 0.8586], ["O", 0.0803, 0.2999, 0.6298], ["O", 0.1847, 0.784, 0.6315], ["O", 0.4929, 0.9967, 0.5627], ["O", 0.5853, 0.1566, 0.6445], ["In", 0.8998, 0.1694, 0.8706], ["O", 0.5909, 0.8541, 0.8779], ["O", 0.134, 0.1199, 0.9893], ["In", 0.5832, 0.6708, 0.9148], ["In", 0.4402, 0.2879, 0.6714], ["In", 0.2181, 0.3691, 0.589], ["In", 0.1751, 0.0655, 0.8475], ["In", 0.9517, 0.4746, 0.628], ["O", 0.4402, 0.4713, 0.4466], ["O", 0.2748, 0.2088, 0.8102], ["In", 0.0166, 0.8292, 0.5964], ["O", 0.7958, 0.7634, 0.4563], ["O", 0.6446, 0.8935, 0.619], ["O", 0.379, 0.3683, 0.9914], ["In", 0.419, 0.2014, 0.853], ["O", 0.5238, 0.3533, 0.8231], ["O", 0.4037, 0.2519, 0.73], ["O", 0.8591, 0.1523, 0.6992], ["In", 0.8671, 0.4538, 0.7444], ["In", 0.5768, 0.9812, 0.6723], ["In", 0.4536, 0.8284, 0.602], ["O", 0.1291, 0.0837, 0.6953], ["In", 0.1039, 0.6451, 0.8442], ["In", 0.4978, 0.1816, 0.5815], ["O", 0.1598, 0.2273, 0.5517]]}, "structure_after_r2scan": {"lattice_angstrom": [[10.88, 0.0, 0.0], [0.0, 10.88, 0.0], [0.0, 0.0, 33.315]], "sites_fractional": [["Si", 0.0195, 0.0225, 0.4092], ["Si", 0.2159, 0.2396, 0.4059], ["Si", 0.9783, 0.4701, 0.4087], ["Si", 0.2754, 0.76, 0.4088], ["Si", 0.4983, 0.9498, 0.4177], ["Si", 0.7722, 0.2662, 0.4065], ["Si", 0.5162, 0.5242, 0.4081], ["Si", 0.7349, 0.7176, 0.4134], ["Si", 0.1181, 0.3793, 0.3649], ["Si", 0.3679, 0.1434, 0.3676], ["Si", 0.1273, 0.8728, 0.3714], ["Si", 0.3802, 0.6275, 0.3651], ["Si", 0.6238, 0.3763, 0.3698], ["Si", 0.8762, 0.1223, 0.3672], ["Si", 0.6337, 0.8643, 0.3712], ["Si", 0.8758, 0.6209, 0.3706], ["Si", 0.9981, 0.2476, 0.3251], ["Si", 0.2509, 0.0002, 0.3284], ["Si", 0.0003, 0.7493, 0.329], ["Si", 0.2514, 0.5016, 0.3262], ["Si", 0.5017, 0.2546, 0.3266], ["Si", 0.7478, 0.9971, 0.3281], ["Si", 0.5043, 0.7538, 0.326], ["Si", 0.7508, 0.4993, 0.3275], ["Si", 0.125, 0.125, 0.2857], ["Si", 0.375, 0.375, 0.2857], ["Si", 0.125, 0.625, 0.2857], ["Si", 0.375, 0.875, 0.2857], ["Si", 0.625, 0.125, 0.2857], ["Si", 0.875, 0.375, 0.2857], ["Si", 0.625, 0.625, 0.2857], ["Si", 0.875, 0.875, 0.2857], ["Si", 0.0, 0.0, 0.2449], ["Si", 0.25, 0.25, 0.2449], ["Si", 0.0, 0.5, 0.2449], ["Si", 0.25, 0.75, 0.2449], ["Si", 0.5, 0.0, 0.2449], ["Si", 0.75, 0.25, 0.2449], ["Si", 0.5, 0.5, 0.2449], ["Si", 0.75, 0.75, 0.2449], ["Si", 0.125, 0.375, 0.2041], ["Si", 0.375, 0.125, 0.2041], ["Si", 0.125, 0.875, 0.2041], ["Si", 0.375, 0.625, 0.2041], ["Si", 0.625, 0.375, 0.2041], ["Si", 0.875, 0.125, 0.2041], ["Si", 0.625, 0.875, 0.2041], ["Si", 0.875, 0.625, 0.2041], ["Si", 0.0, 0.25, 0.1633], ["Si", 0.25, 0.0, 0.1633], ["Si", 0.0, 0.75, 0.1633], ["Si", 0.25, 0.5, 0.1633], ["Si", 0.5, 0.25, 0.1633], ["Si", 0.75, 0.0, 0.1633], ["Si", 0.5, 0.75, 0.1633], ["Si", 0.75, 0.5, 0.1633], ["Si", 0.125, 0.125, 0.1225], ["Si", 0.375, 0.375, 0.1225], ["Si", 0.125, 0.625, 0.1225], ["Si", 0.375, 0.875, 0.1225], ["Si", 0.625, 0.125, 0.1225], ["Si", 0.875, 0.375, 0.1225], ["Si", 0.625, 0.625, 0.1225], ["Si", 0.875, 0.875, 0.1225], ["Si", 0.9936, 0.0057, 0.0805], ["Si", 0.2504, 0.2487, 0.0823], ["Si", 0.0011, 0.4997, 0.0795], ["Si", 0.2474, 0.75, 0.0804], ["Si", 0.5006, 0.9986, 0.0822], ["Si", 0.752, 0.2508, 0.0799], ["Si", 0.4964, 0.5049, 0.0824], ["Si", 0.7542, 0.7441, 0.0816], ["Si", 0.1257, 0.3695, 0.0402], ["Si", 0.379, 0.1254, 0.0419], ["Si", 0.1205, 0.8789, 0.0409], ["Si", 0.3675, 0.6202, 0.0389], ["Si", 0.6263, 0.3849, 0.0428], ["Si", 0.872, 0.129, 0.0348], ["Si", 0.622, 0.8667, 0.0436], ["Si", 0.8813, 0.6272, 0.0359], ["Si", 0.0303, 0.2305, 0.9947], ["Si", 0.2339, 0.0204, 0.0031], ["Si", 0.9783, 0.7853, 0.9958], ["Si", 0.2678, 0.4687, 0.9981], ["Si", 0.4855, 0.2742, 0.0047], ["Si", 0.7549, 0.973, 0.0019], ["Si", 0.5131, 0.729, 0.0015], ["Si", 0.7297, 0.5226, 0.9985], ["O", 0.113, 0.6856, 0.7822], ["In", 0.2144, 0.6392, 0.5547], ["In", 0.1218, 0.3469, 0.8074], ["O", 0.5771, 0.1819, 0.8848], ["In", 0.6882, 0.9436, 0.5603], ["In", 0.0461, 0.2629, 0.6916], ["In", 0.4915, 0.8996, 0.7597], ["O", 0.0764, 0.7659, 0.5395], ["O", 0.818, 0.0121, 0.8934], ["O", 0.9094, 0.2959, 0.5238], ["O", 0.627, 0.6314, 0.9862], ["O", 0.57, 0.7972, 0.7096], ["In", 0.9992, 0.1608, 0.5871], ["O", 0.3616, 0.2637, 0.6154], ["O", 0.6062, 0.3893, 0.6712], ["O", 0.7101, 0.1043, 0.5273], ["In", 0.401, 0.8287, 0.8545], ["O", 0.3114, 0.533, 0.5962], ["In", 0.6334, 0.3316, 0.924], ["O", 0.4399, 0.2134, 0.5173], ["O", 0.3103, 0.3403, 0.8863], ["In", 0.58, 0.1549, 0.4832], ["In", 0.1978, 0.8454, 0.9273], ["In", 0.8752, 0.1309, 0.4946], ["O", 0.5825, 0.3518, 0.5728], ["O", 0.347, 0.9841, 0.7303], ["In", 0.2544, 0.5013, 0.4569], ["In", 0.7769, 0.1157, 0.7584], ["In", 0.5054, 0.3691, 0.7616], ["In", 0.9179, 0.8509, 0.8979], ["O", 0.0504, 0.4973, 0.451], ["O", 0.9699, 0.992, 0.4557], ["O", 0.7675, 0.4646, 0.9546], ["O", 0.5426, 0.9743, 0.4643], ["O", 0.4978, 0.6556, 0.8552], ["O", 0.875, 0.3665, 0.4217], ["In", 0.0884, 0.9166, 0.5028], ["O", 0.0569, 0.4945, 0.5762], ["O", 0.2298, 0.6919, 0.4493], ["O", 0.0304, 0.7648, 0.949], ["O", 0.8782, 0.9456, 0.7532], ["O", 0.8469, 0.6371, 0.7345], ["In", 0.14, 0.3743, 0.9144], ["In", 0.7341, 0.355, 0.8232], ["O", 0.8652, 0.8802, 0.985], ["O", 0.2045, 0.487, 0.5157], ["O", 0.3684, 0.8022, 0.7943], ["O", 0.0728, 0.8397, 0.7121], ["O", 0.0819, 0.5281, 0.6761], ["In", 0.2445, 0.8926, 0.6848], ["O", 0.5636, 0.2239, 0.9673], ["O", 0.5379, 0.4867, 0.9097], ["O", 0.6632, 0.9973, 0.9657], ["In", 0.5394, 0.4816, 0.6171], ["In", 0.242, 0.5998, 0.6535], ["In", 0.0276, 0.8563, 0.7813], ["O", 0.4566, 0.0879, 0.4045], ["In", 0.7612, 0.7044, 0.5131], ["In", 0.2595, 0.1818, 0.5022], ["O", 0.9822, 0.9968, 0.6229], ["O", 0.0336, 0.5096, 0.883], ["O", 0.7514, 0.5393, 0.8397], ["O", 0.2449, 0.7377, 0.879], ["In", 0.7488, 0.8065, 0.7366], ["In", 0.848, 0.52, 0.896], ["In", 0.9808, 0.6861, 0.6918], ["O", 0.2463, 0.5084, 0.8194], ["In", 0.2943, 0.642, 0.7687], ["O", 0.3542, 0.7683, 0.5512], ["O", 0.3512, 0.0164, 0.8636], ["O", 0.6227, 0.6204, 0.4244], ["O", 0.843, 0.2745, 0.6054], ["In", 0.4893, 0.6278, 0.6967], ["O", 0.0808, 0.9619, 0.8936], ["O", 0.2931, 0.9522, 0.9646], ["O", 0.7338, 0.1965, 0.4495], ["O", 0.1222, 0.1289, 0.4197], ["O", 0.3811, 0.8593, 0.4244], ["O", 0.4635, 0.5523, 0.7544], ["O", 0.0705, 0.2347, 0.8621], ["In", 0.6865, 0.7172, 0.8388], ["O", 0.7949, 0.1698, 0.817], ["O", 0.7929, 0.3298, 0.8856], ["O", 0.8224, 0.8318, 0.6782], ["O", 0.8859, 0.3881, 0.6854], ["O", 0.3985, 0.9323, 0.6496], ["O", 0.006, 0.2867, 0.95], ["O", 0.3917, 0.4814, 0.6684], ["In", 0.7448, 0.7212, 0.6241], ["O", 0.9344, 0.6747, 0.6302], ["In", 0.745, 0.2626, 0.6603], ["O", 0.2498, 0.2962, 0.4507], ["O", 0.773, 0.7045, 0.9013], ["O", 0.3072, 0.7041, 0.7055], ["In", 0.43, 0.8884, 0.5101], ["O", 0.4617, 0.7634, 0.9569], ["O", 0.602, 0.7991, 0.5268], ["O", 0.8252, 0.5299, 0.519], ["O", 0.7482, 0.5244, 0.6076], ["O", 0.6995, 0.3377, 0.7588], ["O", 0.8241, 0.8031, 0.5667], ["O", 0.1279, 0.2917, 0.7463], ["In", 0.954, 0.9819, 0.6871], ["In", 0.7646, 0.3879, 0.5589], ["In", 0.0075, 0.4604, 0.5139], ["O", 0.6246, 0.0257, 0.7328], ["O", 0.6527, 0.8247, 0.7906], ["In", 0.2385, 0.1282, 0.7509], ["O", 0.9575, 0.7768, 0.8402], ["O", 0.2625, 0.9897, 0.4959], ["O", 0.121, 0.015, 0.7916], ["O", 0.5426, 0.6677, 0.6328], ["In", 0.6287, 0.0162, 0.9075], ["O", 0.9369, 0.4006, 0.7978], ["O", 0.2056, 0.5043, 0.9559], ["O", 0.9784, 0.0338, 0.5375], ["In", 0.4104, 0.4865, 0.8603], ["O", 0.0782, 0.2954, 0.6304], ["O", 0.1849, 0.7753, 0.6293], ["O", 0.4888, 0.9943, 0.5625], ["O", 0.5833, 0.1508, 0.6439], ["In", 0.8946, 0.1692, 0.8723], ["O", 0.5787, 0.8553, 0.8804], ["O", 0.1331, 0.1219, 0.9874], ["In", 0.5783, 0.673, 0.9184], ["In", 0.4391, 0.2829, 0.6719], ["In", 0.215, 0.3654, 0.5898], ["In", 0.1691, 0.0642, 0.8488], ["In", 0.947, 0.4714, 0.6282], ["O", 0.4379, 0.4745, 0.4458], ["O", 0.2717, 0.2084, 0.8106], ["In", 0.0114, 0.8242, 0.5967], ["O", 0.7955, 0.7624, 0.455], ["O", 0.64, 0.8884, 0.6189], ["O", 0.3774, 0.3681, 0.9891], ["In", 0.4128, 0.2032, 0.855], ["O", 0.5183, 0.3533, 0.8244], ["O", 0.4008, 0.2462, 0.7303], ["O", 0.8572, 0.1499, 0.6996], ["In", 0.8576, 0.4507, 0.7446], ["In", 0.5731, 0.9762, 0.6726], ["In", 0.4481, 0.825, 0.6021], ["O", 0.1271, 0.0816, 0.6956], ["In", 0.1055, 0.6432, 0.8443], ["In", 0.4952, 0.1791, 0.5809], ["O", 0.1577, 0.2258, 0.5516]]}, "definitions": "The barrier for holes is the channel's valence edge less the insulator's, and that for electrons is the insulator's conduction edge less the channel's. By our own rule, the glass's valence edge passes over one filled level for every 20 anions, which in oxides usually puts it 0.2 to 0.7 eV under the highest, and with nitrogen can put it further. Its conduction edge passes over up to as many empty levels that are spread over fewer than ten atoms.", "notes_on_the_results": {"why_null": "Most of this design's stacks have no gap, so charge can cross their interfaces and pin the line-up. The mean barriers are left null, as are those of each stack with no gap."}, "run_times": ["r²SCAN and HSE06 on the channel's crystal in our DFT code (8 atoms): 26 s on 16 vCPUs (Intel Xeon).", "melt, quench and vibrations of the glass with PET-MAD, 6 runs (115 atoms): 1,498 to 3,510 s each on 4 vCPUs (AMD EPYC, Intel Xeon).", "r²SCAN relaxation of the glass in our DFT code, 6 runs (115 atoms): 99 to 531 s each on 16 vCPUs (AMD EPYC, Intel Xeon).", "levels of the glass in our DFT code, once with HSE06 and twice with dielectric-dependent PBE0, 6 runs (115 atoms): 359 to 813 s each on 16 vCPUs (AMD EPYC, Intel Xeon).", "melt and quench of the insulator on the channel with PET-MAD, 10 runs (234 atoms): 618 to 1,409 s each on 16 vCPUs (AMD EPYC, Intel Xeon).", "r²SCAN relaxation of the stack in our DFT code, 10 runs (234 atoms): 127 to 405 s each on 16 vCPUs (AMD EPYC, Intel Xeon)."]}